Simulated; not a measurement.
{"formula": "Cu2ZnSiTe4", "space_group": "I-42m", "property": "band gap", "method": {"name": "HSE06, without phonons or spin–orbit coupling, but for the values that name the coupling", "program": "dft", "known_error": "In our tests on 80 compounds of Cu or Ag, HSE06 missed the measured gap by 0.35 eV on average, and was usually too narrow."}, "notes": ["The change that spin–orbit coupling makes to the gap is from HSE06 made self-consistent with it.", "Coordinates of k are in the reciprocal axes of the conventional cell."], "structure": {"cell": {"a": 5.948, "c": 11.838}, "sites": [["Cu", "4d", 0, 0.5, 0.25], ["Zn", "2a", 0, 0, 0], ["Si", "2b", 0, 0, 0.5], ["Te", "8i", 0.2423, 0.2423, 0.3703]], "relaxed_in": "r²SCAN+rVV10", "starting_structure": "a calculated one from the Materials Project"}, "values": {"band_gap_eV": 1.04, "gap_type": "indirect", "valence_top_at": "Γ", "conduction_bottom_at": "zone-boundary point k = (0.5, 0.5, 0)", "least_direct_gap_eV": 1.15, "least_direct_gap_at": "Γ", "band_gap_with_spin_orbit_eV": 0.81, "least_direct_gap_with_spin_orbit_eV": 0.92}, "measured": ["Measured: band gap 1.47 eV (stannite, 300 K, direct).", "Measured: band gap 1.47 eV (tetragonal)."], "ground_state": {"method": "r²SCAN+rVV10", "program": "dft", "energy_above_hull_meV_per_atom": 9, "band_gap_eV": 0.5, "band_gap_with_spin_orbit_eV": 0.33, "magnetic_order": "none"}, "run_times": {"this_property": ["HSE06 single point with band energies, 2 runs (8 atoms): 14 s (16 k-points, bands at 1 k-point) and 70 s (75 k-points, bands at 2 k-points) on 16 vCPUs.", "HSE06+SOC single point with band energies (8 atoms, 16 k-points, bands at 1 k-point): 81 s on 16 vCPUs (AMD EPYC).", "Together these used 44 vCPU-minutes."]}}